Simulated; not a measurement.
{"series": "Capture at the levels of F_C–Ti_Si in 4H-SiC", "what_changes": "the charge", "about": "These values are gathered from the members' own records, and the series may have further members that aren't given here. A pair of members is compared in the methods that have both. The methods disagree on it if two put it in opposite orders, each by more than any stated margin, and it's otherwise too close to tell if one is within that margin. Signs are counted likewise. A percentage is null where the mean size is within the margin. Agreement between methods doesn't show that they're right.", "quantities": [{"quantity": "the level above the valence band, in eV", "methods_and_checks": ["DFT, in supercells of 120 to 224 sites, with the screened hybrid HSE06, r²SCAN with 1/ε∞ of exact exchange (DD-r²SCAN), the middle-range hybrid HISS and plain r²SCAN. Each has its own band edges and its own curves, along the line between the two charges' minima. A small v is a vacancy. HSE06's levels passed their lab check, missing 55 measured ones, mostly in Si, Ge and GaN, by 0.13 eV on average (10% of the gap), while HISS's and r²SCAN's failed it. HSE06's differences within a host missed by 0.14 eV, nearly their own mean size, its only three in oxides were about 0.4 eV too shallow, and no gate oxide or silicon nitride was checked."], "members": [{"member": "(+3/+2)", "note": "It lies on the hexagonal site of C and the quasi-cubic site of Si. +2 is never the stable charge. Its own record has further notes.", "HSE06": 1.06, "DD-r²SCAN": 1.12, "r²SCAN": 0.6}, {"member": "(+2/+1)", "note": "It lies on the hexagonal site of C and the quasi-cubic site of Si. +2 is never the stable charge. Its own record has further notes.", "HSE06": 1.05, "DD-r²SCAN": 1.2, "r²SCAN": 0.7}, {"member": "(0/-1)", "note": "It lies on the hexagonal site of Si and the quasi-cubic site of C. Its own record has further notes.", "HSE06": 2.53, "DD-r²SCAN": 2.71, "HISS": 2.92, "r²SCAN": 2.2}], "agreement": {"margin": 0.03, "all methods": {"on_each_member's_sign": {"agree": 3, "disagree": 0}, "on_each_pair's_order": {"disagree": 0}}, "DD-r²SCAN against HSE06": {"on_each_member's_sign": {"agree": 3, "disagree": 0}, "on_each_pair's_order": {"disagree": 0}, "mean_difference": 0.13, "mean_absolute_difference_as_percent_of_the_mean_size": 8.4, "mean_absolute_difference_in_changes_between_members_as_percent_of_their_mean_size": 8.1}, "r²SCAN against HSE06": {"on_each_member's_sign": {"agree": 3, "disagree": 0}, "on_each_pair's_order": {"disagree": 0}, "mean_difference": -0.38, "mean_absolute_difference_as_percent_of_the_mean_size": 24.6, "mean_absolute_difference_in_changes_between_members_as_percent_of_their_mean_size": 8.8}}}, {"quantity": "the mean of the two charges' relaxation energies, in eV", "methods_and_checks": ["DFT, in supercells of 120 to 224 sites, with the screened hybrid HSE06, r²SCAN with 1/ε∞ of exact exchange (DD-r²SCAN), the middle-range hybrid HISS and plain r²SCAN. Each has its own band edges and its own curves, along the line between the two charges' minima. A small v is a vacancy. These missed their lab check: 20 in HSE06, mostly in GaN, were too large by 0.17 eV on average (53% of their mean), as an offset and not a factor, though changes within a host were good to 28%."], "members": [{"member": "(+3/+2)", "note": "It lies on the hexagonal site of C and the quasi-cubic site of Si. +2 is never the stable charge. Its own record has further notes.", "HSE06": 0.78, "DD-r²SCAN": 0.82, "r²SCAN": 0.78}, {"member": "(+2/+1)", "note": "It lies on the hexagonal site of C and the quasi-cubic site of Si. +2 is never the stable charge. Its own record has further notes.", "HSE06": 0.69, "DD-r²SCAN": 0.68, "r²SCAN": 0.63}, {"member": "(0/-1)", "note": "It lies on the hexagonal site of Si and the quasi-cubic site of C. Its own record has further notes.", "HSE06": 0.51, "DD-r²SCAN": 0.51, "HISS": 0.81, "r²SCAN": 0.43}], "agreement": {"margin": 0.03, "all methods": {"on_each_member's_sign": {"agree": 3, "disagree": 0}, "on_each_pair's_order": {"agree": 3, "disagree": 0}}, "DD-r²SCAN against HSE06": {"on_each_member's_sign": {"agree": 3, "disagree": 0}, "on_each_pair's_order": {"agree": 3, "disagree": 0}, "mean_difference": 0.01, "mean_absolute_difference_as_percent_of_the_mean_size": 2.5, "mean_absolute_difference_in_changes_between_members_as_percent_of_their_mean_size": 18.5}, "r²SCAN against HSE06": {"on_each_member's_sign": {"agree": 3, "disagree": 0}, "on_each_pair's_order": {"agree": 3, "disagree": 0}, "mean_difference": -0.0467, "mean_absolute_difference_as_percent_of_the_mean_size": 7.1, "mean_absolute_difference_in_changes_between_members_as_percent_of_their_mean_size": 29.6}}}, {"quantity": "the classical barrier to capturing a hole, in eV, where the level is in the gap and the curves give one under 2.5", "methods_and_checks": ["DFT, in supercells of 120 to 224 sites, with the screened hybrid HSE06, r²SCAN with 1/ε∞ of exact exchange (DD-r²SCAN), the middle-range hybrid HISS and plain r²SCAN. Each has its own band edges and its own curves, along the line between the two charges' minima. A small v is a vacancy. These missed their lab check: half of 16 in HSE06 were 0.12 to 2.3 eV where the measured activation energy is under 0.09, so a high one doesn't show that the real capture is slow."], "members": [{"member": "(+3/+2)", "note": "It lies on the hexagonal site of C and the quasi-cubic site of Si. +2 is never the stable charge. Its own record has further notes.", "HSE06": 0.0, "DD-r²SCAN": 0.0, "r²SCAN": 0.03}, {"member": "(+2/+1)", "note": "It lies on the hexagonal site of C and the quasi-cubic site of Si. +2 is never the stable charge. Its own record has further notes.", "HSE06": 0.05, "r²SCAN": 0.0}, {"member": "(0/-1)", "note": "It lies on the hexagonal site of Si and the quasi-cubic site of C. Its own record has further notes. HSE06's is over 2.5."}]}]}